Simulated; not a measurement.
{"formula": "Bi2MgMnO6", "space_group": "R3", "property": "effective masses", "method": {"name": "r²SCAN+U without spin–orbit coupling or phonons, as the bare bands' conductivity masses, averaged over each edge's carriers at 300 K", "program": "The DFT code and BoltzTraP2 26.3.1"}, "notes": ["A carrier's mass is the harmonic mean over directions.", "The distance to the next band is the least at one k-point, among the states within 0.1 eV of the edge.", "The masses are averaged over magnetic domains.", "Spin–orbit coupling on its heavy atoms can change the masses markedly.", "The moments are held in their order, which a real crystal may have lost at 300 K. Another order, even of nearly the same energy, can halve or double a heavy mass.", "These masses can depend strongly on the U, and with the same U two codes differed by a quarter in one of our tests. Real carriers in such a crystal may hop as small polarons, which are left out.", "The remaining notes are on the crystal's structure and ground state.", "In our tests on oxides, the gap in r²SCAN with a U missed measured ones by 0.5 eV on average, and was about as often too wide as too narrow.", "r²SCAN+U can choose the wrong magnetic order, or give one to a crystal that really has none."], "caution": "Some of these results are doubtful; see the notes after them.", "structure": {"cell": {"a": 5.511, "c": 13.634}, "sites": [["Bi", "3a", 0, 0, 0], ["Bi", "3a", 0, 0, 0.4987], ["Mg", "3a", 0, 0, 0.225], ["Mn", "3a", 0, 0, 0.7172], ["O", "9b", 0.1075, 0.773, 0.789], ["O", "9b", 0.1162, 0.3635, 0.2947]], "relaxed_in": "r²SCAN+U (U = 1.7 eV on Mn)", "starting_structure": "a calculated one, made by putting other elements into a structure from the Materials Project or the Crystallography Open Database and relaxing it with the learned potential PET-OMat"}, "values": {"electron_mass_mₑ": 0.98, "electron_masses_by_direction_mₑ": {"in the ab plane": 0.96, "along c": 1.0}, "electron_density_of_states_mass_mₑ": 0.95, "effective_density_of_conduction_states_at_300_K_per_cm3": 2.3e+19, "distance_to_the_next_conduction_band_of_its_spin_eV": 0.35, "hole_mass_mₑ": 4.1, "hole_masses_by_direction_mₑ": {"in the ab plane": 4.6, "along c": 3.5}, "hole_density_of_states_mass_mₑ": 6.6, "effective_density_of_valence_states_at_300_K_per_cm3": 4.2e+20, "distance_to_the_next_valence_band_of_its_spin_eV": 0.04}, "ground_state": {"method": "r²SCAN+U", "program": "dft", "energy_above_hull_meV_per_atom": 11, "magnetic_order": "antiferromagnetic"}, "notes_on_the_results": {"notes": ["The magnetic cell is twice as large as the crystal's primitive cell. That folds the bands, so the next band can be the same one, brought from another wavevector."], "on_the_method": {"known_error": "We have no test on magnets or on bands as narrow as its holes', whose masses depend strongly on the functional and the U, and whose real carriers often hop as small polarons."}}, "run_times": {"this_property": ["r²SCAN+U single point with band energies, 6 runs (20 atoms, 200 k-points, spin-polarised): from 42 s (bands at 1 k-point) to 2.4 min (bands at 320 k-points) on 16 vCPUs (AMD EPYC), summing to 9.1 min.", "BoltzTraP2, band interpolation and Boltzmann transport (20 atoms, 12 bands, 629 irreducible k-points): 11 s on 4 vCPUs (AMD EPYC).", "Together these used 2.4 vCPU-hours."]}}